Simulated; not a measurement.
{"formula": "TiGeO4", "space_group": "P2_1/c", "property": "point defect", "of": {"defect": "Ti on Ge's site"}, "method": {"name": "DD-RSH-CAM supercell at one k-point, with the atoms held where r²SCAN left them after a search in PBEsol, and corrected for its size", "program": "VASP 6.6.1, with our DFT code for the band gap and the permittivities, and pydefect 0.10.1 for the correction"}, "notes": ["Charges from +2 to −2 were calculated, in a supercell of 96 atoms whose images lie 10.7 Å apart. There, at one mean-value k-point, away from Γ, VASP relaxed 16 defect structures with PBEsol, and then, with r²SCAN, the best at each charge that the defect held. A relaxation stops, often at its first step in the second functional, once it is predicted to gain under 4 meV more in the first or 8 meV in the second, and that gain is counted. One that runs out of steps may have up to 50 meV left. The size correction (after Kumagai and Oba) uses a static permittivity of 33 to 188 by axis.", "Where Ti has a partly filled d or f shell, its levels are less sure, since its structures and spins come from semilocal functionals, and a hybrid too can misplace such a shell.", "An electron that might trap itself beside it wasn't sought. This Ti has no valence electron left to give once the defect's charge is 0, so at +2 the further holes are on the host's atoms. Only the nearest neighbours are listed, so longer bonds may be left out.", "The remaining notes are on the crystal's structure and ground state.", "The gap in r²SCAN is typically 20 to 30% too narrow, by our tests."], "caution": "Some of these results are doubtful; see the notes after them.", "structure": {"cell": {"a": 5.373, "b": 4.492, "c": 5.347, "beta": 113.47}, "sites": [["Ti", "2a", 0, 0, 0], ["Ge", "2d", 0.5, 0, 0.5], ["O", "4e", 0.1603, 0.1864, 0.3554], ["O", "4e", 0.3534, 0.7023, 0.6571]], "relaxed_in": "r²SCAN", "starting_structure": "a calculated one from the Alexandria database"}, "values": {"host_band_gap_eV": 4.22, "stable_charges": null, "transition_levels": [{"charges": "+2/0", "above_valence_band_eV": null, "below_conduction_band_eV": null}, {"charges": "0/-1", "above_valence_band_eV": null, "below_conduction_band_eV": null}]}, "ground_state": {"method": "r²SCAN", "program": "our DFT code", "energy_above_hull_meV_per_atom": 46, "magnetic_order": "none"}, "notes_on_the_results": {"notes": ["VASP then ran DD-RSH-CAM on three of the defect's structures and on the perfect cell, with the atoms held. Those are the states that were stable in r²SCAN or might become so, with any other spin that lay lowest in PBEsol but that neither of the two could hold, and the hybrid hasn't tested any other charge. The valence-band top is the perfect cell's highest level, moved by r²SCAN's step from its k-point to the true top, and the gap of 4.2 eV is DD-RSH-CAM's by our DFT code. DD-RSH-CAM's share of exact exchange falls from 100% at short range to 18% at long range, which is the inverse of the crystal's electronic permittivity, and is half way between at 0.3 Å. Where a band edge is made of d levels whose shell isn't full, DD-RSH-CAM's gap can be far too wide: by 1 to 3 eV in the monoxides from MnO to NiO (Liu et al., 2020, J. Phys.: Condens. Matter 32, 015502). In our tests it is 0.7 eV too wide in TiO₂, whose shell is empty, and in LiCoO₂, whose cobalt has no moment, it is 6.5 eV where HSE06 gives 4.2.", "As the Fermi level rises through the gap, the defect's charge seems to go from +2 to 0, then −1. (+2/0) isn't settled: at a charge of +1, its electron might trap itself in so polar a crystal, and no distortion that would trap it was calculated. Whatever that state's energy, the charges +2 and 0 cross 0.76 eV above the valence-band top and 3.47 eV below the conduction-band bottom. The charge of 0 may not be stable at all, since the state at a charge of +1 may lie lower. (0/−1) isn't settled, and came out 3.72 eV above the valence-band top and 0.50 eV below the conduction-band bottom.", "Counting from the valence-band top, the study from r²SCAN's energies, in HSE06's gap of 3.2 eV, has (+2/0) unsettled at 0.05 eV.", "At a charge of 0, it has 6 O at 1.93 to 1.97 Å, where Ge had 6 O at 1.87 to 1.91 Å. At a charge of −1, with one unpaired electron and 77% of the atoms' spin on one Ti, it has 6 O at 1.94 to 1.97 Å, where Ge had 6 O at 1.87 to 1.91 Å. At a charge of +2, it has 6 O at 1.83 to 2.05 Å, where Ge had 6 O at 1.87 to 1.91 Å, and lies 0.3 Å off the site, and one O atom has moved 0.9 Å off its site, and two O have formed a bond of 1.48 Å.", "At a charge of −1, DD-RSH-CAM leaves a force of 2.1 eV/Å, net of any in the perfect cell, on an atom, so that state might gain up to some tenths of an eV by relaxing."], "on_the_method": {"known_error": "This sort of defect wasn't checked systematically, but donors' levels deeper than 0.1 eV were 0.4 eV from measured ones on average, and anion vacancies' 0.2 eV."}}, "run_times": {"this_property": ["Our DFT code, r²SCAN DFPT permittivity and Born charges with their ground state (12 atoms, 120 k-points, further k-points of its own for the field's response): 22 s on 16 vCPUs (AMD EPYC).", "Our DFT code, RPA@r²SCAN dielectric matrix at one q-point with its ground state (12 atoms, 6 k-points, 1,062 empty bands, 150 eV screening cutoff): 11 s on 16 vCPUs (AMD EPYC).", "Our DFT code, DD-RSH-CAM single point (12 atoms, 90 k-points): 22 s on 16 vCPUs (AMD EPYC).", "Our DFT code, DD-RSH-CAM's screened stand-in single point with band energies (12 atoms, 90 k-points, bands at 1 k-point): 53 s on 16 vCPUs (Intel Xeon).", "Our DFT code, r²SCAN single point (12 atoms, 72 k-points): 7 s on 4 vCPUs (Intel Xeon).", "Our DFT code, HSE06 single point with band energies (12 atoms, 90 k-points, bands at 1 k-point): 43 s on 16 vCPUs (Intel Xeon).", "Our DFT code, r²SCAN single point with band energies (12 atoms, 160 k-points, bands at 4 k-points): 13 s on 4 vCPUs (Intel Xeon).", "Our DFT code, r²SCAN DFPT Γ-point phonons, permittivity and Born charges with their ground state (12 atoms, 120 k-points, further k-points of its own for the field's response): 38 s on 16 vCPUs (AMD EPYC).", "Our DFT code, r²SCAN DFPT Γ-point phonons with their ground state (12 atoms, 480 k-points): 62 s on 16 vCPUs (AMD EPYC).", "pydefect, finite-size charge corrections, 22 runs: 2 to 5 s each on 4 vCPUs, summing to 58 s.", "Its runs, timed or not, include those on the perfect crystal, and the semilocal search for the defect's structures."]}}